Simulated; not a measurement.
{"formula": "FeZn2", "space_group": "Cmcm", "property": "plasma frequency and Fermi velocity", "method": {"name": "r²SCAN", "program": "The DFT code and BoltzTraP2 26.3.1", "known_error": "In our tests on 28 metals, its plasma frequencies missed the measured ones by 13% in the median and were mostly too high, most of all in the magnets Fe and FeSn, at 1.7 and 2.6 times the measured."}, "notes": ["BoltzTraP2 interpolated the bands from 429 irreducible k-points. The sums over the Fermi surface are at 300 K, without spin–orbit coupling. The plasma frequency is Drude's, unscreened. All electrons are taken to have one mean free path λ, which isn't calculated. Correlations that make electrons heavier are left out.", "These are the figures of the magnetic order that is given, and can change much with that order.", "The remaining notes are on the crystal's structure and ground state.", "r²SCAN puts the magnetic metals Cr, Fe and Co too low in energy beside many of their compounds, so one that has been made can seem unstable, most of all where that element is among its competing phases.", "r²SCAN can give a metal moments that are too large, or that the real one lacks, and can choose the wrong order."], "values": {"plasma_frequency_eV": 6.11, "rms_fermi_velocity_1e5_m_per_s": 7.85, "resistivity_times_mean_free_path_1e-16_ohm_m2": 12.3, "lowest_plasma_frequency_eV": 5.41, "highest_plasma_frequency_eV": 6.5, "resistivity_times_mean_free_path_along_best_axis_1e-16_ohm_m2": 10.4, "resistivity_times_mean_free_path_along_worst_axis_1e-16_ohm_m2": 14.3, "spin_polarisation_of_current_percent": 73}, "structure": {"cell": {"a": 2.619, "b": 14.136, "c": 4.231}, "sites": [["Fe", "4c", 0, 0.0482, 0.25], ["Zn", "4c", 0, 0.3909, 0.25], ["Zn", "4c", 0, 0.7151, 0.25]], "relaxed_in": "r²SCAN", "starting_structure": "a calculated one from the Open Quantum Materials Database"}, "ground_state": {"method": "r²SCAN", "program": "dft", "energy_above_hull_meV_per_atom": 8, "magnetic_order": "ferromagnetic"}, "notes_on_the_results": {"notes": ["The plasma frequency is 6.50 eV along c, 6.36 along b and 5.41 along a, with a root mean square of 6.11.", "The resistivity times λ is 10.4 × 10⁻¹⁶ Ω m² along c, 12.8 along b and 14.3 along a, with a harmonic mean of 12.3.", "The mean plasma frequency is 5.68 eV for the majority spin and 2.25 eV for the minority spin, which add in squares. In these sums the two spins have 0.14 and 0.17 states per eV and atom, with root-mean-square velocities of 10.9 and 3.90 × 10⁵ m/s. With one relaxation time, the current's spin polarisation is 73%, in favour of the majority spin."]}, "run_times": {"this_property": ["r²SCAN single point with band energies, 3 runs (6 atoms, 1,120 k-points, spin-polarised): from 11 s (bands at 186 k-points) to 18 s (bands at 320 k-points) on 16 vCPUs (AMD EPYC), summing to 45 s.", "BoltzTraP2, band interpolation and Boltzmann transport, 2 runs (6 atoms, 8 bands): 18 s (429 irreducible k-points) and 19 s (186 irreducible k-points) on 4 vCPUs (Intel Xeon).", "Together these used 14 vCPU-minutes."]}}